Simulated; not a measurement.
{"formula": "TbInO3", "space_group": "P6_3cm", "property": "relaxed structure and ground state", "method": {"name": "r²SCAN+rVV10", "program": "our DFT code", "in_general": "The crystal is relaxed with density functional theory in our DFT code, a plane-wave PAW code, using r²SCAN+rVV10, with spin. That is r²SCAN, a meta-GGA functional, with the nonlocal rVV10 term for dispersion forces. DFT starts from a learned potential's guess (PET-MAD or PET-OMat) where that lies near the starting structure, and from the starting structure too where the guess goes far. A few collinear magnetic orders are tried wherever a moment survives, and the relaxation keeps the starting symmetry unless such an order lowers it. All this is at 0 K, for perfectly ordered crystals, without zero-point energy, spin–orbit coupling or a Hubbard U.", "caveats": ["Holding 4f in the core leaves false steps in formation energy. Beyond La's own error against measurement, our sesquioxides in plain r²SCAN are bound too weakly by 0.4 eV for each Pr, 0.25 for Nd and 0.1 for Sm, and too strongly by up to 0.1 for Tb to Er and 0.2 for Tm.", "The steps are smaller in alloys. The energy above competing phases mostly cancels these steps. A frozen 4f shell overstates the lanthanides' contraction. In our r²SCAN tests against measured cells, insulators' volumes were typically 2% too large with Pr or Nd and 1 to 2% too small with Dy to Tm, against 0.5% too large with Y, La or Lu.", "Tb's filled 4f level can really lie above the anions' bands, and narrow the gap greatly. Tb₂O₃'s measured optical gap is 3.8 eV (quoted by Gillen et al., arXiv:1208.0503), while in our test HSE06 gave 5.1 with that shell frozen.", "Our PAW files hold the 4f electrons of Tb in the core, as those of a trivalent ion, so its 4f moments and levels are left out unless a method treats that shell by name."]}, "notes": ["Tb is calculated as trivalent, with its 4f electrons held in the core, so their moment and levels are left out. Its PAW file is pslibrary's, regenerated by Quantum ESPRESSO 7.5's atomic code with an added f projector that was set by agreement with VASP.", "Holding 4f in the core leaves false steps in formation energy. Beyond La's own error against measurement, our sesquioxides in plain r²SCAN are bound too weakly by 0.4 eV for each Pr, 0.25 for Nd and 0.1 for Sm, and too strongly by up to 0.1 for Tb to Er and 0.2 for Tm. Gd's and Lu's, with 4f in the valence, are 0.15 and 0.2 too weak on that scale. The steps are smaller in alloys. The energy above competing phases mostly cancels these steps. A frozen 4f shell overstates the lanthanides' contraction. In our r²SCAN tests against measured cells, insulators' volumes were typically 2% too large with Pr or Nd and 1 to 2% too small with Dy to Tm, against 0.5% too large with Y, La or Lu. Tb's filled 4f level can really lie above the anions' bands, and narrow the gap greatly. Tb₂O₃'s measured optical gap is 3.8 eV (quoted by Gillen et al., arXiv:1208.0503), while in our test HSE06 gave 5.1 with that shell frozen."], "values": {"volume_Å3_per_atom": 14.0, "density_g_per_cm3": 7.63, "band_gap_eV": 2.58, "least_direct_gap_eV": 2.76, "magnetic_order_without_4f_moments": "none"}, "structure": {"cell": {"a": 6.291, "c": 12.252}, "sites": [["Tb", "2a", 0, 0, 0], ["Tb", "4b", "1/3", "2/3", 0.0377], ["In", "6c", 0.3335, 0, 0.2714], ["O", "2a", 0, 0, 0.303], ["O", "4b", "1/3", "2/3", 0.2428], ["O", "6c", 0.3047, 0, 0.1006], ["O", "6c", 0.3633, 0, 0.4404]], "relaxed_in": "r²SCAN+rVV10", "starting_structure": "a measured one from the Crystallography Open Database", "before_relaxation": {"space_group": "P6_3cm", "cell": {"a": 6.309, "c": 12.307}, "sites": [["Tb", "2a", 0, 0, 0], ["Tb", "4b", "1/3", "2/3", 0.0321], ["In", "6c", 0.334, 0, 0.2688], ["O", "2a", 0, 0, 0.3], ["O", "4b", "1/3", "2/3", 0.246], ["O", "6c", 0.317, 0, 0.1001], ["O", "6c", 0.3654, 0, 0.4367]]}}, "measured": ["Measured at an unlisted temperature: a = 6.309 Å and c = 12.307 Å (Min et al., Crystals, 2023; COD 1568586). The relaxed volume is 1.0% smaller. In the measured cell, the relaxed fractional coordinates put every atom within 0.08 Å of its measured place."], "notes_on_the_results": {"notes": ["Relaxed TbInO₃: space group P6_3cm, 30 atoms in the primitive cell, 14.00 Å³ per atom, 7.63 g/cm³", "Neighbours: Tb1 and Tb2 have 7 O at 2.28 to 2.51 Å. In has 5 O (1 at 2.08, 1 at 2.10 and 3 at 2.13 Å) [InO₅ trigonal bipyramid]. O1 and O2 have 3 In at 2.13 Å and 1 Tb at 2.41 to 2.51 Å. O3 and O4 have 1 In at 2.08 to 2.10 Å and 3 Tb at 2.28 to 2.40 Å. The shortest Tb–In distance is 3.50 Å, In–In 3.63 Å and Tb–Tb 3.63 Å.", "Formation energy: −2.921 eV per atom, from hcp Tb (space group P6_3/mmc; taken without spin, though weak 5d moments would lower it by about 20 meV per atom), fcc In (space group Fm-3m) and O₂ molecules.", "Magnetism: no moments survive from a start with parallel spins. Tb's 4f moment is left out, since its 4f electrons are held in the core.", "Band gap (r²SCAN+rVV10): 2.58 eV, indirect, from a point near k = (0.38, 0, 0) to Γ. The least direct gap is 2.76 eV, at Γ. Here k is in the reciprocal axes of the conventional cell."]}, "run_times": {"this_calculation": ["The learned potential PET-OMat, first guess at the structure, which DFT may not use (30 atoms): 9 s on 4 vCPUs (AMD EPYC).", "Our DFT code, r²SCAN+rVV10 single point (30 atoms, 32 k-points, spin-polarised): 34 s on 4 vCPUs (AMD EPYC).", "Our DFT code, r²SCAN+rVV10 single point (30 atoms, 108 k-points): 17 s on 16 vCPUs (Intel Xeon).", "Our DFT code, r²SCAN+rVV10 relaxation (30 atoms, 32 k-points, 5 steps): 13 s on 16 vCPUs (AMD EPYC).", "Our DFT code, r²SCAN+rVV10 single point with band energies, 2 runs (30 atoms, 32 k-points): 27 s (bands at 40 k-points) and 33 s (bands at 13 k-points) on 16 vCPUs (Intel Xeon).", "Together these used 27 vCPU-minutes."]}}